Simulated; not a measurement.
{"formula": "BiInRuO6", "space_group": "P-31c", "property": "Mössbauer parameters", "of": {"nucleus": "99Ru"}, "method": {"name": "r²SCAN", "program": "dft", "known_error": "In our tests its isomer shifts missed 11 measured ones by 0.06 mm/s on average, of a range of 1.9."}, "notes": ["The parameters are for atoms at rest. Velocities are for the γ ray of 89.4 keV. The coupling is eQVzz, for the excited level's tabulated quadrupole moment Q of +231 mb (Stone, IAEA, INDC(NDS)-0833, 2021).", "The hyperfine field rests on the calculated magnetic order, leaves out its orbital and dipolar parts, which can be as large, and isn't given as a value. In our tests on two oxides, with parallel spins, it was 0.9 and 2.9 times the measured one.", "The isomer shift is against Ru metal, from the density at the nucleus by a straight line that is fitted to the measured shifts of 11 sites. Four of those are complex ions, which we calculated in salts of our own choice. We haven't compared this nucleus's calculated couplings with measured ones.", "Spin–orbit coupling is left out, which can move the gradients at and beside Bi and In. In our tests it moved some heavy elements' by next to nothing, and Bi's in Bi₂Se₃ by over half.", "The gradients are those of the magnetic state, whose order, uneven filling of the orbitals or slight distortion can give a site a gradient or an asymmetry that the structure's symmetry forbids.", "The gradient at Ru depends on how its open d shell is filled, which spin–orbit coupling, left out here, can change. In our tests on four salts of Fe with nearly degenerate d orbitals, the splittings were mostly 1.6 to 3 times too large.", "The remaining notes are on the crystal's structure and ground state.", "Without a U, r²SCAN can turn an insulating oxide or halide with moments into a metal.", "The magnetic orders were compared without spin–orbit coupling, which is strong on Ru, and can change which is lowest.", "r²SCAN can give a metal moments that are too large, or that the real one lacks, and can choose the wrong order."], "values": {"sites": {"Ru": {"isomer_shift_mm_per_s": 0.12, "quadrupole_coupling_mm_per_s": 0.02, "Vzz_1e21_V_per_m2": 0.28, "asymmetry": 0, "Vzz_axis": "along c", "contact_hyperfine_field_T": null}}}, "structure": {"cell": {"a": 5.369, "c": 9.269}, "sites": [["Bi", "2b", 0, 0, 0], ["In", "2c", "1/3", "2/3", 0.25], ["Ru", "2d", "2/3", "1/3", 0.25], ["O", "12i", 0.0288, 0.3728, 0.6326]], "relaxed_in": "r²SCAN", "starting_structure": "a calculated one from the Alexandria database"}, "ground_state": {"method": "r²SCAN", "program": "dft", "energy_above_hull_meV_per_atom": 81, "magnetic_order": "ferromagnetic"}, "notes_on_the_results": {"notes": ["At Ru the calculation gives a contact hyperfine field of −41.4 T, counted as positive along the crystal's net spin moment.", "By Löwdin's projections, Ru's d orbitals hold 5.94 electrons, and dxy + dx²−y² − (dxz + dyz)/2 − dz² is +0.01, with z along the axis of Vzz. These counts move charge from anions to cations, so they compare only between sites with like neighbours, and to about 0.03 electron. A positive imbalance makes Vzz more positive, but uneven p orbitals, which aren't counted, often outweigh it."]}, "run_times": {"this_property": ["r²SCAN single point with electric field gradients, 2 runs (18 atoms, spin-polarised): 25 s (486 k-points) and 35 s (1,008 k-points) on 16 vCPUs (AMD EPYC).", "r²SCAN single point (18 atoms, 600 k-points, spin-polarised): 41 s on 16 vCPUs (AMD EPYC).", "Together these used 27 vCPU-minutes."]}}